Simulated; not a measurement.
{"formula": "SrIr2In3", "space_group": "Cmcm", "property": "plasma frequency and Fermi velocity", "method": {"name": "r²SCAN", "program": "The DFT code and BoltzTraP2 26.3.1", "known_error": "In our tests on 28 metals, its plasma frequencies missed the measured ones by 13% in the median and were mostly too high, most of all in the magnets Fe and FeSn, at 1.7 and 2.6 times the measured."}, "notes": ["BoltzTraP2 interpolated the bands from 2420 irreducible k-points. The sums over the Fermi surface are at 300 K, without spin–orbit coupling. The plasma frequency is Drude's, unscreened. All electrons are taken to have one mean free path λ, which isn't calculated. Correlations that make electrons heavier are left out."], "values": {"plasma_frequency_eV": 3.29, "rms_fermi_velocity_1e5_m_per_s": 4.52, "resistivity_times_mean_free_path_1e-16_ohm_m2": 22.8, "lowest_plasma_frequency_eV": 2.78, "highest_plasma_frequency_eV": 3.76, "resistivity_times_mean_free_path_along_best_axis_1e-16_ohm_m2": 18.0, "resistivity_times_mean_free_path_along_worst_axis_1e-16_ohm_m2": 31.6}, "structure": {"cell": {"a": 10.259, "b": 8.736, "c": 5.951}, "sites": [["Sr", "4c", 0, 0.1266, 0.25], ["Ir", "8e", 0.2804, 0, 0], ["In", "4c", 0, 0.506, 0.25], ["In", "8g", 0.1815, 0.7715, 0.25]], "relaxed_in": "r²SCAN", "starting_structure": "a calculated one from the Alexandria database"}, "ground_state": {"method": "r²SCAN", "program": "dft", "energy_above_hull_meV_per_atom": 27, "magnetic_order": "none"}, "notes_on_the_results": {"notes": ["The plasma frequency is 3.76 eV along b, 3.25 along a and 2.78 along c, with a root mean square of 3.29. On their own k-mesh, these sums have 0.45 states per eV and atom at the Fermi level.", "The resistivity times λ is 18.0 × 10⁻¹⁶ Ω m² along b, 22.5 along a and 31.6 along c, with a harmonic mean of 22.8."]}, "run_times": {"this_property": ["r²SCAN single point with band energies, 10 runs (12 atoms, 180 k-points): from 10 s (bands at 58 k-points) to 37 s (bands at 1,210 k-points) on 16 vCPUs, summing to 3.7 min.", "BoltzTraP2, band interpolation and Boltzmann transport, 5 runs (12 atoms, 6 bands): from 3 s (58 irreducible k-points) to 38 s (2,420 irreducible k-points) on 4 vCPUs (AMD EPYC), summing to 57 s.", "Together these used 64 vCPU-minutes."]}}